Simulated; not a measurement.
{"formula": "Y3Ni2Pd", "space_group": "P4/mmm", "property": "optical response and colour of a metal", "method": {"name": "r²SCAN", "program": "dft", "known_error": "In our tests on 21 metals, its reflectance near 633 nm missed the measured one by 4 percentage points in the median, but by 19 to 28 in copper, TiN and AuAl₂, and in an earlier test by 38 in VN."}, "notes": ["The spectrum is that of independent particles, without local fields or spin–orbit coupling. The free electrons' damping isn't calculated, but taken as 0.1 eV. The transitions between bands are smeared by 0.1 eV, and their lifetimes, which would smooth peaks and dips, are left out.", "A reflectance is a flat surface's at normal incidence, and the colour is that of its mirror reflection in daylight. They and ε are means over polarisations. The film is free-standing and has that mean ε, and the sunlight is AM1.5G. The sphere is far smaller than the wavelength, and a value for a range is a mean over photon energy.", "The lowest plasmon is taken as the first energy at which ε₁ rises through zero with an ε₂ under 2, or under 5 if that zero is sharp. The strongest peak of energy loss can lie far higher. Over 8 eV ε₁ often grazes zero, so the plasmon can be many eV wide, and another zero could have counted. Its energy hasn't been tested against measurement."], "structure": {"cell": {"a": 3.407, "c": 10.282}, "sites": [["Y", "1a", 0, 0, 0], ["Y", "2g", 0, 0, 0.3246], ["Ni", "2h", 0.5, 0.5, 0.1641], ["Pd", "1d", 0.5, 0.5, 0.5]], "relaxed_in": "r²SCAN", "starting_structure": "a calculated one from the Alexandria database"}, "values": {"unscreened_plasma_energy_of_free_electrons_eV": 5.82, "polarisation_of_plasmon_and_onset": "none, as they are those of the mean ε", "lowest_plasmon_eV": 10.51, "interband_onset_eV": null, "reflectance_percent": {"450 nm": 41, "550 nm": 45, "633 nm": 50, "650 nm": 52}, "permittivity_at_633_nm": {"ε1": -3.2, "ε2": 10}, "interband_ε2": {"0.5 eV": 15, "0.75 eV": 7.7, "1 eV": 13, "1.25 eV": 15, "1.5 eV": 14, "2 eV": 9.6, "3 eV": 7.7, "5 eV": 10}, "plasmonic_quality_−ε1/ε2_at_633_nm": 0.31, "colour_CIELAB": {"L*": 73, "a*": 3, "b*": 5, "C*": 6}, "sunlight_absorbed_by_an_opaque_piece_percent": 41, "daylight_through_a_10_nm_film_percent": 41, "width_of_hyperbolic_range_eV": 0.0, "absorption_of_a_small_sphere_in_water_um2_per_um3": {"400 to 700 nm": 26, "700 to 1350 nm": 8.0}, "mean_interband_ε2_from_800_to_2500_nm": 12}, "ground_state": {"method": "r²SCAN", "program": "dft", "energy_above_hull_meV_per_atom": 55, "magnetic_order": "none"}, "notes_on_the_results": {"notes": ["The mean ε₁ first rises through zero at 3.06 eV, but with an ε₂ of 7.3 that is too damped to count as a plasmon. The lowest zero that is sharp, or has little loss, is the plasmon at 10.51 eV.", "Up to 8 eV, the mean ε₂ of the transitions between bands has local peaks of 15 at 1.2 eV and 11 at 5.1 eV. It is already over 1 at 0.3 eV, the lowest energy that is looked at, so no onset is given. A clear window, in which it stays under 1 just above the plasmon, is looked for only where the plasmon lies under 5 eV.", "Between 0.5 and 5 eV, a small sphere of it in water absorbs with its most prominent peak at 3.08 eV, where its cross-section for each volume is 37 μm² per μm³ and ε is −0.03 + 7.1i for the polarisation that absorbs most. By 5 eV that cross-section has risen further, to 44. The sphere's plasmon needs ε₁ near −3.5 and a small ε₂.", "From 2.77 eV to 3.08 eV, ε₁ is negative for one polarisation and positive for another. But to count as hyperbolic it has to be larger in size than ε₂ in both, and no such range is 0.05 eV wide. Within that stretch it comes nearest at 2.88 eV, where ε is −0.51 + 8.7i across c and 0.46 + 8.2i along c."]}, "run_times": {"this_property": ["r²SCAN single point with independent-particle optics (6 atoms, 486 k-points, 111 bands, k·p interpolation between the k-points): 1.9 min on 4 vCPUs (Intel Xeon)."]}}